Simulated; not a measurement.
{"formula": "C11H11F3N2O3S", "space_group": "P-1", "property": "effective masses", "method": {"name": "r²SCAN+rVV10 without spin–orbit coupling or phonons, as the bare bands' conductivity masses, averaged over each edge's carriers at 300 K", "program": "The DFT code and BoltzTraP2 26.3.1"}, "notes": ["A carrier's mass is the harmonic mean over directions.", "The distance to the next band is the least at one k-point, among the states within 0.1 eV of the edge.", "A density-of-states mass gives the effective density of states at 300 K, and can lie under the conductivity mass where a band isn't parabolic.", "Values are capped at 50 mₑ. A heavier mass is only rough, and the interpolation's noise can make it far too light.", "Coordinates of k are in the reciprocal axes of the conventional cell.", "The remaining notes are on the crystal's structure and ground state.", "In a crystal of molecules, the gap in r²SCAN+rVV10 was typically 35 to 45% narrower than by G₀W₀ in our tests."], "values": {"electron_mass_mₑ": 12, "electron_masses_by_direction_mₑ": {"at 12° from [1−10]": 6.8, "at 26° from the normal to the bc plane": 10, "at 2° from the normal to the ab plane": "over 50"}, "electron_density_of_states_mass_mₑ": 7.4, "effective_density_of_conduction_states_at_300_K_per_cm3": 5.1e+20, "conduction_bottom_at": "zone-boundary point k = (0.5, 0, 0)", "distance_to_the_next_conduction_band_eV": 0.22, "hole_mass_mₑ": 31, "hole_masses_by_direction_mₑ": {"at 5° from b": 15, "at 12° from a": 44, "at 6° from the normal to the ab plane": "over 50"}, "hole_density_of_states_mass_mₑ": 17, "effective_density_of_valence_states_at_300_K_per_cm3": 1.8e+21, "valence_top_at": "near k = (0.26, 0.22, −0.15)", "distance_to_the_next_valence_band_eV": 0.0}, "structure": {"cell": {"a": 6.096, "b": 8.805, "c": 12.302, "alpha": 102.95, "beta": 101.46, "gamma": 95.91}, "sites": [["C", "2i", 0.0212, 0.3574, 0.3228], ["C", "2i", 0.0204, 0.7226, 0.4822], ["C", "2i", 0.1577, 0.8059, 0.965], ["C", "2i", 0.1606, 0.7924, 0.3179], ["C", "2i", 0.1953, 0.3368, 0.5058], ["C", "2i", 0.1926, 0.704, 0.6681], ["C", "2i", 0.2184, 0.3796, 0.4059], ["C", "2i", 0.2205, 0.9706, 0.3456], ["C", "2i", 0.2159, 0.7452, 0.5679], ["C", "2i", 0.2415, 0.3011, 0.6752], ["C", "2i", 0.3415, 0.2961, 0.7941], ["H", "2i", 0.0743, 0.0255, 0.3167], ["H", "2i", 0.0993, 0.7422, 0.2259], ["H", "2i", 0.2822, 0.0198, 0.4379], ["H", "2i", 0.271, 0.3741, 0.8562], ["H", "2i", 0.3078, 0.7384, 0.3465], ["H", "2i", 0.3089, 0.1771, 0.8063], ["H", "2i", 0.3393, 0.7144, 0.7369], ["H", "2i", 0.3525, 0.0032, 0.303], ["H", "2i", 0.3772, 0.4345, 0.3947], ["H", "2i", 0.3808, 0.7874, 0.5563], ["H", "2i", 0.5233, 0.3346, 0.8137], ["O", "2i", 0.0329, 0.4152, 0.2241], ["O", "2i", 0.1793, 0.4219, 0.0576], ["O", "2i", 0.26, 0.2086, 0.1567], ["N", "2i", 0.0148, 0.2573, 0.6272], ["N", "2i", 0.3554, 0.3489, 0.605], ["S", "2i", 0.1161, 0.3148, 0.1212], ["F", "2i", 0.1314, 0.8688, 0.0696], ["F", "2i", 0.2172, 0.9209, 0.9176], ["F", "2i", 0.3192, 0.7161, 0.972]], "relaxed_in": "r²SCAN+rVV10", "starting_structure": "a measured one from the Crystallography Open Database"}, "ground_state": {"method": "r²SCAN+rVV10", "program": "dft", "energy_above_hull_meV_per_atom": 301, "magnetic_order": "none"}, "notes_on_the_results": {"notes": ["Electrons, whose edge lies at the zone-boundary point k = (0.5, 0, 0): 6.85 mₑ at 12° from [1−10], 9.97 at 26° from the normal to the bc plane and 100 at 2° from the normal to the ab plane, with a harmonic mean of 11.7. Their density-of-states mass, with all bands and valleys, is 7.41 mₑ. At the edge's own wavevector, the next band lies 0.34 eV higher. Among the states within 0.1 eV of the edge, that vertical distance falls to about 0.22 eV.", "Holes, whose edge lies at a point near k = (0.26, 0.22, −0.15): 15.3 mₑ at 5° from b, 43.9 at 12° from a and 120 at 6° from the normal to the ab plane, with a harmonic mean of 30.9. Their density-of-states mass, with all bands and valleys, is 17.0 mₑ. At the edge's own wavevector, the next band lies 0.08 eV lower. Among the states within 0.1 eV of the edge, that vertical distance falls to zero.", "The remaining notes are on the crystal's structure and ground state.", "Its volume ends 6% smaller than in the measured structure from which it began. The calculation leaves out thermal and zero-point expansion."], "on_the_method": {"known_error": "We have no test on crystals of molecules or on bands as narrow as its electrons' and holes', whose masses depend strongly on the functional, and whose real carriers often hop as small polarons."}}, "run_times": {"this_property": ["r²SCAN+rVV10 single point with band energies, 5 runs (62 atoms, 16 k-points): from 14 s (bands at 1 k-point) to 99 s (bands at 320 k-points) on 16 vCPUs, summing to 4.6 min.", "BoltzTraP2, band interpolation and Boltzmann transport (62 atoms, 6 bands, 298 irreducible k-points): 3 s on 4 vCPUs (AMD EPYC).", "Together these used 74 vCPU-minutes."]}}